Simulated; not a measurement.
{"formula": "PtAgAu6", "space_group": "P4/mmm", "property": "electric field gradients and quadrupole couplings", "method": {"name": "r²SCAN", "program": "dft", "known_error": "These runs use's own PAW data, which differ from the ground state's."}, "notes": ["The gradients are for atoms at rest. Vzz is the tensor's principal value of largest size. A coupling is the size of eQVzz/h, for the isotope's tabulated quadrupole moment Q (Stone, IAEA, INDC(NDS)-0833, 2021). A site's number counts its element's sites in the structure's order.", "Spin–orbit coupling is left out, which can move the gradients at and beside Pt and Au. In our tests it moved some heavy elements' by next to nothing, and Bi's in Bi₂Se₃ by over half.", "We haven't compared a gradient at Pt with measurement, so the known error doesn't cover it."], "caution": "Some of these results are doubtful; see the notes after them.", "values": {"sites": {"Pt": {"Vzz_1e21_V_per_m2": 1.39, "asymmetry": 0.0}, "Ag": {"Vzz_1e21_V_per_m2": -0.57, "asymmetry": 0.0}, "Au1": {"Vzz_1e21_V_per_m2": -7.11, "asymmetry": 0.45, "Vzz_axis": "at right angles to c (towards a neighbouring Pt)", "isotope": "197Au", "quadrupole_coupling_size_MHz": 94.1, "highest_NQR_line_MHz": 48.6}, "Au2": {"Vzz_1e21_V_per_m2": 2.31, "asymmetry": 0.24, "Vzz_axis": "at right angles to c", "isotope": "197Au", "quadrupole_coupling_size_MHz": 30.5, "highest_NQR_line_MHz": 15.4}}}, "structure": {"cell": {"a": 5.758, "c": 4.142}, "sites": [["Pt", "1a", 0, 0, 0], ["Ag", "1c", 0.5, 0.5, 0], ["Au", "2f", 0, 0.5, 0], ["Au", "4k", 0.2486, 0.2486, 0.5]], "relaxed_in": "r²SCAN", "starting_structure": "a calculated one from the Alexandria database"}, "ground_state": {"method": "r²SCAN", "program": "dft", "energy_above_hull_meV_per_atom": 10, "magnetic_order": "none"}, "notes_on_the_results": {"notes": ["By Löwdin's projections in the DFT code, Au1's d orbitals hold 9.77 electrons, and dxy + dx²−y² − (dxz + dyz)/2 − dz² is +0.02, with z along the axis of Vzz; Au2's d orbitals hold 9.77 electrons, and dxy + dx²−y² − (dxz + dyz)/2 − dz² is 0.00, with z along the axis of Vzz. These counts move charge from anions to cations, so they compare only between sites with like neighbours, and to about 0.03 electron. A positive imbalance makes Vzz more positive, but uneven p orbitals, which aren't counted, often outweigh it.", "The gradient at Pt is what is left of large parts that cancel.", "The gradient at Au1 and Au2 is less sure than the known error says. Those of linear gold(I) were 11 to 38% too small, and those of square-planar gold(III) up to 1.9 mm/s off, most of all where the measured one is near zero.", "At Pt and Ag, a coarser mesh of k-points may change the gradient by up to a quarter, or by 0.04 × 10²¹ V/m² where it is small."]}, "run_times": {"this_property": ["r²SCAN single point with electric field gradients (8 atoms, 2,744 k-points): 78 s on 4 vCPUs (Intel Xeon).", "r²SCAN single point with electric field gradients on a coarser k-mesh as a check (8 atoms, 1,408 k-points): 24 s on 4 vCPUs (Intel Xeon).", "r²SCAN single point (8 atoms, 648 k-points): 28 s on 4 vCPUs (AMD EPYC).", "Together these used 8.7 vCPU-minutes."]}}